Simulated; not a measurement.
{"formula": "C15H18ClNO4S", "space_group": "P2_1", "property": "electric field gradients and quadrupole couplings", "method": {"name": "r²SCAN+rVV10", "program": "dft", "known_error": "In our tests on 74 crystals, 83 quadrupole couplings of various elements lay typically 10% from the measured ones, and within 25% four times in five, though small ones can be far off."}, "notes": ["The gradients are for atoms at rest. Vzz is the tensor's principal value of largest size. A coupling is the size of eQVzz/h, for the isotope's tabulated quadrupole moment Q (Stone, IAEA, INDC(NDS)-0833, 2021). A site's number counts its element's sites in the structure's order.", "Our tests had no ²H, and no ¹⁴N in a molecule. Where water or a CH₃, NH₃ or NH₄ group turns, a measured coupling is an average, and can be far smaller.", "The remaining notes are on the crystal's structure and ground state.", "In a crystal of molecules, the gap in r²SCAN+rVV10 was typically 35 to 45% narrower than by G₀W₀ in our tests."], "caution": "Some of these results are doubtful; see the notes after them.", "structure": {"cell": {"a": 6.254, "b": 10.529, "c": 12.053, "beta": 93.85}, "sites": [["C", "2a", -0.0127, 0.0073, 0.3702], ["C", "2a", 0.0304, 0.0132, 0.0148], ["C", "2a", 0.0199, 0.1372, 0.3838], ["C", "2a", 0.1437, 0.9351, 0.3231], ["C", "2a", 0.211, 0.4915, -0.0095], ["C", "2a", 0.2062, 0.194, 0.3507], ["C", "2a", 0.2208, 0.3987, 0.1761], ["C", "2a", 0.2412, 0.3331, 0.372], ["C", "2a", 0.2755, 0.3732, 0.9289], ["C", "2a", 0.2971, 0.9608, 0.7299], ["C", "2a", 0.3302, 0.9906, 0.2887], ["C", "2a", 0.3228, 0.6084, 0.949], ["C", "2a", 0.3607, 0.1202, 0.3032], ["C", "2a", 0.4845, 0.5, 0.3079], ["C", "2a", 0.4943, 0.5146, 0.4339], ["H", "2a", 0.0706, 0.0777, 0.9482], ["H", "2a", 0.0797, 0.0582, 0.094], ["H", "2a", 0.1014, 0.6947, 0.5798], ["H", "2a", 0.1193, 0.9252, 1.0071], ["H", "2a", 0.0934, 0.3761, 0.3984], ["H", "2a", 0.1574, 0.4619, 0.6045], ["H", "2a", 0.2002, 0.2888, 0.9609], ["H", "2a", 0.1483, 0.8373, 0.8092], ["H", "2a", 0.2243, 0.3826, 0.841], ["H", "2a", 0.2763, 0.6928, -0.0059], ["H", "2a", 0.2744, 0.6221, 0.8612], ["H", "2a", 0.368, 0.578, 0.4589], ["H", "2a", 0.3501, 0.0497, 0.5339], ["H", "2a", 0.4494, 0.3616, 0.9371], ["H", "2a", 0.449, 0.9327, 0.2513], ["H", "2a", 0.445, 0.5912, 0.2685], ["H", "2a", 0.5048, 0.1654, 0.277], ["H", "2a", 0.4968, 0.5979, 0.9585], ["O", "2a", 0.0795, 0.3204, 0.1494], ["O", "2a", 0.1394, 0.026, 0.7086], ["O", "2a", 0.2995, 0.4827, 0.1074], ["O", "2a", 0.298, 0.8531, 0.7857], ["N", "2a", 0.3169, 0.4076, 0.2795], ["S", "2a", 0.452, 0.3546, 0.4832], ["Cl", "2a", 0.101, 0.7732, 0.3062]], "relaxed_in": "r²SCAN+rVV10", "starting_structure": "a measured one from the Crystallography Open Database"}, "values": {"sites": {"C1": {"Vzz_1e21_V_per_m2": 2.62, "asymmetry": 0.23}, "C2": {"Vzz_1e21_V_per_m2": 0.93, "asymmetry": 0.27}, "C3": {"Vzz_1e21_V_per_m2": 2.88, "asymmetry": 0.08}, "C4": {"Vzz_1e21_V_per_m2": -3.49, "asymmetry": 0.58}, "C5": {"Vzz_1e21_V_per_m2": 5.24, "asymmetry": 0.03}, "C6": {"Vzz_1e21_V_per_m2": 2.25, "asymmetry": 0.71}, "C7": {"Vzz_1e21_V_per_m2": 2.09, "asymmetry": 0.88}, "C8": {"Vzz_1e21_V_per_m2": 2.75, "asymmetry": 0.87}, "C9": {"Vzz_1e21_V_per_m2": 0.76, "asymmetry": 0.47}, "C10": {"Vzz_1e21_V_per_m2": 3.76, "asymmetry": 0.8}, "C11": {"Vzz_1e21_V_per_m2": 2.52, "asymmetry": 0.25}, "C12": {"Vzz_1e21_V_per_m2": 0.65, "asymmetry": 0.12}, "C13": {"Vzz_1e21_V_per_m2": 2.96, "asymmetry": 0.05}, "C14": {"Vzz_1e21_V_per_m2": 2.77, "asymmetry": 0.45}, "C15": {"Vzz_1e21_V_per_m2": 2.44, "asymmetry": 0.63}, "H1": {"Vzz_1e21_V_per_m2": 2.78, "asymmetry": 0.03, "isotope": "2H", "quadrupole_coupling_size_MHz": 0.192, "highest_NQR_line_MHz": 0.146}, "H2": {"Vzz_1e21_V_per_m2": 2.77, "asymmetry": 0.05, "isotope": "2H", "quadrupole_coupling_size_MHz": 0.191, "highest_NQR_line_MHz": 0.146}, "H3": {"Vzz_1e21_V_per_m2": 2.8, "asymmetry": 0.08, "isotope": "2H", "quadrupole_coupling_size_MHz": 0.194, "highest_NQR_line_MHz": 0.149}, "H4": {"Vzz_1e21_V_per_m2": 2.85, "asymmetry": 0.03, "isotope": "2H", "quadrupole_coupling_size_MHz": 0.197, "highest_NQR_line_MHz": 0.149}, "H5": {"Vzz_1e21_V_per_m2": 2.58, "asymmetry": 0.03, "isotope": "2H", "quadrupole_coupling_size_MHz": 0.178, "highest_NQR_line_MHz": 0.135}, "H6": {"Vzz_1e21_V_per_m2": 2.76, "asymmetry": 0.07, "isotope": "2H", "quadrupole_coupling_size_MHz": 0.19, "highest_NQR_line_MHz": 0.146}, "H7": {"Vzz_1e21_V_per_m2": 2.82, "asymmetry": 0.02, "isotope": "2H", "quadrupole_coupling_size_MHz": 0.195, "highest_NQR_line_MHz": 0.147}, "H8": {"Vzz_1e21_V_per_m2": 2.42, "asymmetry": 0.15, "isotope": "2H", "quadrupole_coupling_size_MHz": 0.168, "highest_NQR_line_MHz": 0.132}, "H9": {"Vzz_1e21_V_per_m2": 2.81, "asymmetry": 0.03, "isotope": "2H", "quadrupole_coupling_size_MHz": 0.194, "highest_NQR_line_MHz": 0.147}, "H10": {"Vzz_1e21_V_per_m2": 2.81, "asymmetry": 0.03, "isotope": "2H", "quadrupole_coupling_size_MHz": 0.194, "highest_NQR_line_MHz": 0.147}, "H11": {"Vzz_1e21_V_per_m2": 2.83, "asymmetry": 0.03, "isotope": "2H", "quadrupole_coupling_size_MHz": 0.195, "highest_NQR_line_MHz": 0.148}, "H12": {"Vzz_1e21_V_per_m2": 2.72, "asymmetry": 0.03, "isotope": "2H", "quadrupole_coupling_size_MHz": 0.188, "highest_NQR_line_MHz": 0.142}, "H13": {"Vzz_1e21_V_per_m2": 2.75, "asymmetry": 0.01, "isotope": "2H", "quadrupole_coupling_size_MHz": 0.19, "highest_NQR_line_MHz": 0.143}, "H14": {"Vzz_1e21_V_per_m2": 2.8, "asymmetry": 0.03, "isotope": "2H", "quadrupole_coupling_size_MHz": 0.194, "highest_NQR_line_MHz": 0.147}, "H15": {"Vzz_1e21_V_per_m2": 2.89, "asymmetry": 0.07, "isotope": "2H", "quadrupole_coupling_size_MHz": 0.2, "highest_NQR_line_MHz": 0.153}, "H16": {"Vzz_1e21_V_per_m2": 2.64, "asymmetry": 0.05, "isotope": "2H", "quadrupole_coupling_size_MHz": 0.183, "highest_NQR_line_MHz": 0.139}, "H17": {"Vzz_1e21_V_per_m2": 2.81, "asymmetry": 0.06, "isotope": "2H", "quadrupole_coupling_size_MHz": 0.194, "highest_NQR_line_MHz": 0.149}, "H18": {"Vzz_1e21_V_per_m2": 2.79, "asymmetry": 0.03, "isotope": "2H", "quadrupole_coupling_size_MHz": 0.193, "highest_NQR_line_MHz": 0.146}, "O1": {"Vzz_1e21_V_per_m2": -13.4, "asymmetry": 0.7, "isotope": "17O", "quadrupole_coupling_size_MHz": 8.3, "highest_NQR_line_MHz": 2.31}, "O2": {"Vzz_1e21_V_per_m2": -14.5, "asymmetry": 0.05, "isotope": "17O", "quadrupole_coupling_size_MHz": 8.99, "highest_NQR_line_MHz": 2.7}, "O3": {"Vzz_1e21_V_per_m2": 16.2, "asymmetry": 0.41, "isotope": "17O", "quadrupole_coupling_size_MHz": 10.0, "highest_NQR_line_MHz": 2.91}, "O4": {"Vzz_1e21_V_per_m2": 12.1, "asymmetry": 0.17, "isotope": "17O", "quadrupole_coupling_size_MHz": 7.5, "highest_NQR_line_MHz": 2.24}, "N": {"Vzz_1e21_V_per_m2": -10.9, "asymmetry": 0.08, "isotope": "14N", "quadrupole_coupling_size_MHz": 5.38, "highest_NQR_line_MHz": 4.14}, "S": {"Vzz_1e21_V_per_m2": -27.1, "asymmetry": 0.59, "isotope": "33S", "quadrupole_coupling_size_MHz": 45.5, "highest_NQR_line_MHz": 24.0}, "Cl": {"Vzz_1e21_V_per_m2": 35.1, "asymmetry": 0.12, "Vzz_axis": "towards a neighbouring C", "isotope": "35Cl", "quadrupole_coupling_size_MHz": 69.3, "highest_NQR_line_MHz": 34.7}}}, "ground_state": {"method": "r²SCAN+rVV10", "program": "dft", "energy_above_hull_meV_per_atom": 191, "magnetic_order": "none"}, "notes_on_the_results": {"notes": ["Among the atoms of Cl, Vzz lies along 2 different directions.", "By Löwdin's projections, Cl's p orbital along the axis of Vzz holds 1.26 electrons, and the two across it 1.94 each on average. These counts move charge from anions to cations, so they compare only between sites with like neighbours, and to about 0.03 electron. In our tests such counts followed large changes of a gradient, but not always those of about 10%.", "Where the asymmetry is near 1, Vzz's sign and axis say little.", "The remaining notes are on the crystal's structure and ground state.", "Its volume ends 7% smaller than in the measured structure from which it began. The calculation leaves out thermal and zero-point expansion."]}, "run_times": {"this_property": ["r²SCAN+rVV10 single point with electric field gradients (80 atoms, 54 k-points): 25 s on 16 vCPUs (AMD EPYC).", "r²SCAN+rVV10 single point (80 atoms, 54 k-points): 86 s on 16 vCPUs (Intel Xeon).", "Together these used 30 vCPU-minutes."]}}